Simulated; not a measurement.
{"formula": "Nb4Co2N", "space_group": "Fd-3m", "property": "plasma frequency and Fermi velocity", "method": {"name": "r²SCAN", "program": "The DFT code and BoltzTraP2 26.3.1", "known_error": "In our tests on 28 metals, its plasma frequencies missed the measured ones by 13% in the median and were mostly too high, most of all in the magnets Fe and FeSn, at 1.7 and 2.6 times the measured."}, "notes": ["BoltzTraP2 interpolated the bands from 328 irreducible k-points. The sums over the Fermi surface are at 300 K, without spin–orbit coupling. The plasma frequency is Drude's, unscreened. All electrons are taken to have one mean free path λ, which isn't calculated. Correlations that make electrons heavier are left out.", "These are the figures of the magnetic order that is given, and can change much with that order.", "The remaining notes are on the crystal's structure and ground state.", "r²SCAN can give a metal moments that are too large, or that the real one lacks, and can choose the wrong order."], "values": {"plasma_frequency_eV": 1.53, "rms_fermi_velocity_1e5_m_per_s": 1.51, "resistivity_times_mean_free_path_1e-16_ohm_m2": 35.9, "spin_polarisation_of_current_percent": -72}, "structure": {"origin_choice": 2, "cell": {"a": 11.601}, "sites": [["Nb", "16c", 0, 0, 0], ["Nb", "48f", 0.4385, 0.125, 0.125], ["Co", "32e", 0.2076, 0.2076, 0.2076], ["N", "16d", 0.5, 0.5, 0.5]], "relaxed_in": "r²SCAN", "starting_structure": "a calculated one from the Materials Project"}, "ground_state": {"method": "r²SCAN", "program": "dft", "energy_above_hull_meV_per_atom": 0, "magnetic_order": "ferromagnetic"}, "notes_on_the_results": {"notes": ["The mean plasma frequency is 0.58 eV for the majority spin and 1.42 eV for the minority spin, which add in squares. In these sums the two spins have 0.05 and 0.50 states per eV and atom, with root-mean-square velocities of 1.83 and 1.47 × 10⁵ m/s. With one relaxation time, the current's spin polarisation is 72%, in favour of the minority spin."]}, "run_times": {"this_property": ["r²SCAN single point with band energies, 14 runs (28 atoms, 6×6×6 k-mesh, spin-polarised): from 28 s (bands at 16 k-points) to 99 s (bands at 160 k-points) on 16 vCPUs (AMD EPYC), summing to 17 min.", "BoltzTraP2, band interpolation and Boltzmann transport, 5 runs (28 atoms): from 4 s (39 bands, 56 irreducible k-points) to 13 s (39 bands, 328 irreducible k-points) on 4 vCPUs (AMD EPYC), summing to 35 s.", "Together these used 4.6 vCPU-hours."]}}